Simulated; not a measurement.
{"material": "amorphous Si₆₈Y₁₈P₁₄ oxide", "family": "silicate glasses and oxynitrides", "design": {"base": "Si", "second": "P", "second_percent": 14, "third": "Y", "third_percent": 18, "fourth": null, "fourth_percent": 0, "nitrogen": 0}, "nominal_atomic_percent": {"O": 66.44, "P": 4.7, "Si": 22.82, "Y": 6.04}, "method": "The learned potential PET-MAD-S 1.6 cooled 6 melts of about 100 atoms (starting temperature 3800 to 4300 K) at 84 to 95 K/ps, with its pressure corrected to DFT's, to 45% of their starting temperature, and then to 300 K in a few ps. r²SCAN+rVV10 then relaxed each glass's atoms and volume at 0 K. Springs kept the hot anions from pairing. So fast a quench leaves more disorder than a real glass has, and the composition may really crystallise or unmix. VASP then calculated the cells in r²SCAN+rVV10 at one k-point, without spin. A cell counts as relaxed if no force is over 0.15 eV/Å. A learned potential proposes how the ions follow a strain or a field, and directions in which it slides are pinned. That can leave one cell's modulus a fifth too high. The moduli are Voigt's averages, an upper bound. Neighbours are counted within 1.32 times the cation's usual distance to its three nearest anions, and their means are over the cations. The mean bond length averages each kind of bond's median. The formation energy is from the elements' crystals and molecules, whose runs had their own cutoff and k-meshes, with no correction. The electrons' responses are plain r²SCAN's. The spectrum is of independent electrons on a finer mesh, with the empty bands raised by HSE06's shift. Tauc's line is fitted where α is 30,000 to 200,000 per cm, and no gap is given where it ends well below the cells' lowest transitions. The index is at 633 nm, from ε∞ in a finite field, with that spectrum's dispersion.", "check_against_measurements": {"summary": "Against measurements on dense films and bulk glasses of oxides and oxynitrides, this method's mean error, and its root-mean-square error in a change, were: density 1% low and 5% (45 cases); Young's modulus 18% low and 21% (29 cases); index 1% high and 3% (34 cases); dielectric constant κ 3% low and 37% (76 cases); Tauc gap 13% low and 23% (31 cases, and 1 with no value). Over amorphous materials of all sorts, they were 1% high and 2% for 50 bond lengths, and 1% high and 13% for 53 coordination numbers. No formation energy or thermal conductivity was compared.", "properties": {"density": {"bar": "met", "least_change_taken_as_resolved": "12%"}, "Young's modulus": {"bar": "missed, with an error in a change of 21% (23% among films), against a bar of 11% and 64% for predicting no change", "least_change_taken_as_resolved": "26%"}, "refractive index": {"bar": "missed, with an error in a change of 4.1% among films, against a bar of 3.5% and 19% for predicting no change", "least_change_taken_as_resolved": "7%"}, "dielectric constant κ": {"bar": "missed, with an error in a change of 37% (45% among films), against a bar of 15% and 90% for predicting no change", "least_change_taken_as_resolved": "57%"}, "Tauc gap": {"bar": "missed, with an error in a change of 23%, against a bar of 9% and 39% for predicting no change", "least_change_taken_as_resolved": "26%"}, "mean bond length": {"bar": "missed, with an error in a change of 2.7% among films, against a bar of 2% and 22% for predicting no change", "least_change_taken_as_resolved": "4%"}, "mean coordination number": {"bar": "missed, with an error in a change of 13% (15% among films), against a bar of 10% and 69% for predicting no change", "least_change_taken_as_resolved": "17%"}}}, "density_g_per_cm3": {"mean": 2.832, "standard_error": 0.086, "cells": 6}, "youngs_modulus_gpa": {"mean": 72.905, "standard_error": 4.559, "cells": 6}, "refractive_index": {"mean": 1.584, "standard_error": 0.019, "cells": 4}, "static_dielectric_constant": {"mean": 6.295, "standard_error": 0.463, "cells": 4}, "tauc_gap_ev": {"mean": 6.823, "standard_error": 0.119, "cells": 4}, "mean_coordination": {"mean": 4.396, "standard_error": 0.062, "cells": 6}, "mean_bond_length_angstrom": {"mean": 1.783, "standard_error": 0.017, "cells": 6}, "formation_energy_ev_per_atom": {"mean": -3.027, "standard_error": 0.009, "cells": 6}, "reuss_lower_bound_on_youngs_modulus_gpa": 67.078, "neighbours": {"O": {"P": {"number": 0.28, "median_distance_angstrom": 1.529}, "Si": {"number": 1.385, "median_distance_angstrom": 1.621}, "Y": {"number": 0.555, "median_distance_angstrom": 2.313}}, "P": {"O": {"number": 4.0, "median_distance_angstrom": 1.529}}, "Si": {"O": {"number": 4.014, "median_distance_angstrom": 1.621}}, "Y": {"O": {"number": 6.167, "median_distance_angstrom": 2.313}}}, "spectrum": {"note": "Near and below the gap it includes the defect states that so fast a quench leaves.", "photon_energy_ev": [5.8, 6.3, 6.8, 7.3, 7.8, 8.3, 8.8, 9.3, 9.8], "epsilon_2": [0.001, 0.002, 0.026, 0.113, 0.277, 0.607, 1.067, 1.297, 1.585]}, "notes_on_the_results": {"remarks": ["HSE06's highest filled and lowest empty levels at Γ, which may be a defect's, lie 6.29, 5.86, 6.13, 6.11 eV apart in the cells. It puts the six levels on each side of the gap 1.19 eV further apart, on average, than r²SCAN does.", "Tauc's line is fitted to the cells' mean r²SCAN spectrum of independent electrons, raised by that much, where α is 30,000 to 200,000 cm⁻¹. α first reaches 10,000 cm⁻¹ at 7.05 eV and 100,000 cm⁻¹ at 8.10 eV.", "The cells' own indices are 1.571, 1.627, 1.537, 1.598, and those cells' mean density is 2.911 g/cm³."]}, "run_times": ["melt and quench on the learned potential PET-MAD-S 1.6 (with VASP's single points, to correct its pressure), 6 runs (98 to 104 atoms): 5,032 to 8,193 s each on 4 vCPUs (AMD EPYC).", "r²SCAN+rVV10 relaxation in VASP, 6 runs (98 to 104 atoms): 271 to 1,129 s each on 16 vCPUs (AMD EPYC, Intel Xeon).", "r²SCAN response to a field in VASP, 4 runs (98 to 104 atoms): 1,526 to 1,759 s each on 16 vCPUs (AMD EPYC).", "r²SCAN response to a field in VASP (again, by damped steps, as the Born charges had missed their sum rule) (98 atoms): 3,265 s on 16 vCPUs (AMD EPYC).", "r²SCAN+rVV10 force constants in VASP, 4 runs (98 to 104 atoms): 589 to 702 s each on 16 vCPUs (AMD EPYC).", "r²SCAN+rVV10 elastic constants in VASP, 6 runs (98 to 104 atoms): 838 to 2,369 s each on 16 vCPUs (AMD EPYC, Intel Xeon).", "HSE06 levels in VASP, 4 runs (98 to 104 atoms): 183 to 256 s each on 16 vCPUs (AMD EPYC).", "r²SCAN optical spectrum in VASP, 4 runs (98 to 104 atoms): 478 to 781 s each on 16 vCPUs (AMD EPYC, Intel Xeon)."]}